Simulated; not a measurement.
{"formula": "Rb2HgCdF6", "space_group": "Fm-3m", "property": "electric field gradients and quadrupole couplings", "method": {"name": "r²SCAN", "program": "dft", "known_error": "In our tests on 74 crystals, 83 quadrupole couplings of various elements lay typically 10% from the measured ones, and within 25% four times in five, though small ones can be far off."}, "notes": ["The gradients are for atoms at rest. Vzz is the tensor's principal value of largest size.", "Spin–orbit coupling is left out, which can move the gradients at and beside Hg. In our tests it moved some heavy elements' by next to nothing, and Bi's in Bi₂Se₃ by over half.", "The remaining notes are on the crystal's structure and ground state.", "The gap of a halide in r²SCAN is typically 25 to 35% too narrow, by our tests."], "values": {"sites": {"Rb": {"Vzz_1e21_V_per_m2": 0.0}, "Hg": {"Vzz_1e21_V_per_m2": 0.0}, "Cd": {"Vzz_1e21_V_per_m2": 0.0}, "F": {"Vzz_1e21_V_per_m2": 9.52, "asymmetry": 0.0, "Vzz_axis": "along ⟨100⟩ (along its bonds to Cd and Hg)"}}}, "structure": {"cell": {"a": 8.956}, "sites": [["Rb", "8c", 0.25, 0.25, 0.25], ["Hg", "4a", 0, 0, 0], ["Cd", "4b", 0.5, 0.5, 0.5], ["F", "24e", 0.2543, 0, 0]], "relaxed_in": "r²SCAN", "starting_structure": "a calculated one from the Alexandria database"}, "ground_state": {"method": "r²SCAN", "program": "dft", "energy_above_hull_meV_per_atom": 7, "magnetic_order": "none"}, "notes_on_the_results": {"notes": ["Among the atoms of F, Vzz lies along 3 different directions.", "By Löwdin's projections, F's p orbital along the axis of Vzz holds 1.84 electrons, and the two across it 1.97 each on average. These counts move charge from anions to cations, so they compare only between sites with like neighbours, and to about 0.03 electron. In our tests an imbalance of under 0.2 electron followed the gradient poorly."]}, "run_times": {"this_property": ["r²SCAN single point with electric field gradients (10 atoms, 6×6×6 k-mesh): 3 s on 4 vCPUs (AMD EPYC).", "r²SCAN single point (10 atoms, 6×6×6 k-mesh): 4 s on 4 vCPUs (AMD EPYC).", "Together these used 28 vCPU-seconds."]}}